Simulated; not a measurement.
{"formula": "Ru5ZnSi4", "space_group": "P4/mmm", "property": "optical response and colour of a metal", "method": {"name": "r²SCAN", "program": "dft", "known_error": "In our tests on 21 metals, its reflectance near 633 nm missed the measured one by 4 percentage points in the median, but by 19 to 28 in copper, TiN and AuAl₂, and in an earlier test by 38 in VN."}, "notes": ["The spectrum is that of independent particles, without local fields or spin–orbit coupling. The free electrons' damping isn't calculated, but taken as 0.1 eV. The transitions between bands are smeared by 0.1 eV, and their lifetimes, which would smooth peaks and dips, are left out.", "A reflectance is a flat surface's at normal incidence, and the colour is that of its mirror reflection in daylight. They and ε are means over polarisations. The film is free-standing and has that mean ε, and the sunlight is AM1.5G. The sphere is far smaller than the wavelength, and a value for a range is a mean over photon energy. The dip is the lowest clear local minimum from 390 to 750 nm, and its place is only rough.", "The lowest plasmon is taken as the first energy at which ε₁ rises through zero with an ε₂ under 2, or under 5 if that zero is sharp. The strongest peak of energy loss can lie far higher. Over 8 eV ε₁ often grazes zero, so the plasmon can be many eV wide, and another zero could have counted. Its energy hasn't been tested against measurement."], "structure": {"cell": {"a": 2.914, "c": 14.791}, "sites": [["Ru", "1a", 0, 0, 0], ["Ru", "2g", 0, 0, 0.1945], ["Ru", "2g", 0, 0, 0.3877], ["Zn", "1d", 0.5, 0.5, 0.5], ["Si", "2h", 0.5, 0.5, 0.0999], ["Si", "2h", 0.5, 0.5, 0.3013]], "relaxed_in": "r²SCAN", "starting_structure": "a calculated one from the Open Quantum Materials Database"}, "values": {"unscreened_plasma_energy_of_free_electrons_eV": 5.33, "least_unscreened_plasma_energy_over_polarisations_eV": 3.34, "polarisation_of_plasmon_and_onset": "across c", "lowest_plasmon_eV": 23.66, "interband_onset_eV": null, "reflectance_percent": {"450 nm": 41, "550 nm": 36, "633 nm": 38, "650 nm": 39}, "permittivity_at_633_nm": {"ε1": 2.8, "ε2": 9.5}, "dip_in_reflectance": {"wavelength_nm": 570, "reflectance_percent": 36}, "interband_ε2": {"0.5 eV": 34, "0.75 eV": 17, "1 eV": 30, "1.25 eV": 14, "1.5 eV": 12, "2 eV": 9.2, "3 eV": 14, "5 eV": 7.2}, "colour_CIELAB": {"L*": 67, "a*": 3, "b*": -5, "C*": 6}, "sunlight_absorbed_by_an_opaque_piece_percent": 45, "daylight_through_a_10_nm_film_percent": 40, "width_of_hyperbolic_range_eV": 0.0, "absorption_of_a_small_sphere_in_water_um2_per_um3": {"400 to 700 nm": 13, "700 to 1350 nm": 9.6}, "mean_interband_ε2_from_800_to_2500_nm": 19}, "ground_state": {"method": "r²SCAN", "program": "dft", "energy_above_hull_meV_per_atom": 5, "magnetic_order": "none"}, "notes_on_the_results": {"notes": ["The DFT code found the electrons' ground state again for the spectrum, with its own PAW datasets, at the structure that an earlier build had relaxed. The spectrum's ε₁ includes, at each photon energy, the part from the empty bands above those that are summed, and from the atoms' cores where their datasets allow that.", "The free electrons' plasma energy is 5.33 eV (6.1 across c and 3.3 along c). The plasmon is given for light polarised across c, where the crystal conducts best. That polarisation's ε₁ first rises through zero at 1.67 eV, but with an ε₂ of 6.2 that is too damped to count as a plasmon. The lowest zero that is sharp, or has little loss, is the plasmon at 23.66 eV.", "Up to 8 eV, the mean ε₂ of the transitions between bands has local peaks of 30 at 1.0 eV and 15 at 3.2 eV. For light polarised across c, the ε₂ of the transitions between bands is already over 1 at 0.3 eV, the lowest energy that is looked at, so no onset is given. A clear window, in which it stays under 1 just above the plasmon, is looked for only where the plasmon lies under 5 eV.", "At 633 nm, by axis, ε is 4.9 + 8.8i across c and −1.4 + 11i along c. Depending on the polarisation, it reflects 34% across c and 46% along c, a contrast of 13 points by the unrounded values.", "Between 0.5 and 5 eV, a small sphere of it in water absorbs with its most prominent peak at 1.56 eV, where its cross-section for each volume is 21 μm² per μm³ and ε is −3.2 + 5.9i for the polarisation that absorbs most. By 5 eV that cross-section has risen further, to 64. The sphere's plasmon needs ε₁ near −3.5 and a small ε₂.", "From 0.64 eV to 1.04 eV, ε₁ is negative for one polarisation and positive for another, and that is the widest of several such stretches. But to count as hyperbolic it has to be larger in size than ε₂ in both, and no such range is 0.05 eV wide. Within that stretch it comes nearest at 0.88 eV, where ε is −47 + 15i across c and 34 + 40i along c."]}, "run_times": {"this_property": ["r²SCAN single point with independent-particle optics (10 atoms, 484 k-points, 67 empty bands, k·p interpolation between 242 of the k-points): 1.9 min on 16 vCPUs (Intel Xeon)."]}}